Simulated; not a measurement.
{"formula": "Eu7Au3", "space_group": "P6_3mc", "property": "electric field gradients and quadrupole couplings", "method": {"name": "r²SCAN", "program": "dft", "known_error": "These runs use the DFT code's usual PAW data, as the ground state did."}, "notes": ["The gradients are for atoms at rest. Vzz is the tensor's principal value of largest size. A coupling is the size of eQVzz/h, for the isotope's tabulated quadrupole moment Q (Stone, IAEA, INDC(NDS)-0833, 2021). A site's number counts its element's sites in the structure's order.", "Spin–orbit coupling is left out, which can move the gradients at and beside Eu and Au. In our tests it moved some heavy elements' by next to nothing, and Bi's in Bi₂Se₃ by over half.", "We haven't compared a gradient at Eu with measurement, so the known error doesn't cover it.", "The gradients are those of the magnetic state, whose order, uneven filling of the orbitals or slight distortion can give a site a gradient or an asymmetry that the structure's symmetry forbids. Where it makes a site's atoms differ, the largest is given. An NQR line leaves out the hyperfine field of that order, which would split it.", "The remaining notes are on the crystal's structure and ground state.", "r²SCAN puts Eu's filled 4f levels too high, which narrows the gap of a compound of divalent Eu or closes it, and its volume can be 5% too small.", "r²SCAN can choose the wrong magnetic order in a metal."], "values": {"sites": {"Eu1": {"Vzz_1e21_V_per_m2": -0.99, "asymmetry": 0.0, "isotope": "151Eu", "quadrupole_coupling_size_MHz": 21.6, "highest_NQR_line_MHz": 6.47}, "Eu2": {"Vzz_1e21_V_per_m2": 9.29, "asymmetry": 0.48, "isotope": "151Eu", "quadrupole_coupling_size_MHz": 203, "highest_NQR_line_MHz": 58.4}, "Eu3": {"Vzz_1e21_V_per_m2": 6.13, "asymmetry": 0.71, "isotope": "151Eu", "quadrupole_coupling_size_MHz": 134, "highest_NQR_line_MHz": 37.1}, "Au": {"Vzz_1e21_V_per_m2": 13.5, "asymmetry": 0.05, "Vzz_axis": "at 49° to its shortest bond (to Eu)", "isotope": "197Au", "quadrupole_coupling_size_MHz": 178, "highest_NQR_line_MHz": 89.2}}}, "structure": {"cell": {"a": 10.638, "c": 6.727}, "sites": [["Eu", "2b", "1/3", "2/3", 0], ["Eu", "6c", 0.1264, 0.8736, 0.2036], ["Eu", "6c", 0.4613, 0.5387, 0.4989], ["Au", "6c", 0.1894, 0.8106, 0.7691]], "relaxed_in": "r²SCAN", "starting_structure": "a calculated one from the Materials Project"}, "ground_state": {"method": "r²SCAN", "program": "dft", "energy_above_hull_meV_per_atom": 7, "magnetic_order": "ferromagnetic"}, "notes_on_the_results": {"notes": ["Among the atoms of Au, Vzz lies along 6 different directions.", "By Löwdin's projections in the DFT code, Au's d orbitals hold 9.61 electrons, and dxy + dx²−y² − (dxz + dyz)/2 − dz² is +0.01, with z along the axis of Vzz. These counts move charge from anions to cations, so they compare only between sites with like neighbours, and to about 0.03 electron. A positive imbalance makes Vzz more positive, but uneven p orbitals, which aren't counted, often outweigh it.", "The gradient at Au is less sure than the known error says. Those of linear gold(I) were 11 to 38% too small, and those of square-planar gold(III) up to 1.9 mm/s off, most of all where the measured one is near zero.", "At Eu1, Eu2 and Eu3, a coarser mesh of k-points may change the gradient by up to a quarter, or by 0.04 × 10²¹ V/m² where it is small."]}, "run_times": {"this_property": ["r²SCAN single point with electric field gradients (20 atoms, 360 k-points, spin-polarised): 8.2 min on 16 vCPUs (Intel Xeon).", "r²SCAN single point with electric field gradients on a coarser k-mesh as a check (20 atoms, 200 k-points, spin-polarised): 4.4 min on 16 vCPUs (Intel Xeon).", "r²SCAN single point (20 atoms, 288 k-points, spin-polarised): 6.3 min on 16 vCPUs (AMD EPYC).", "Together these used 5.0 vCPU-hours."]}}